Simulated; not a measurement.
{"formula": "AgIO3", "space_group": "Pbca", "property": "the gap and the moments in a hybrid functional", "method": {"name": "a hybrid functional, starting from the crystal as relaxed in r²SCAN+rVV10", "program": "dft", "settings": {"hybrid": "r2SCANh"}, "run_in": "r²SCANh", "as_run": ["The DFT code calculated the crystal as relaxed in r²SCAN+rVV10, with no atom moved, in r²SCANh, which has 10% exact exchange at every range, with the rest of exchange and correlation from r²SCAN."], "in_general": "Bands and any moments are made self-consistent in the hybrid from the ground state's magnetic order, with atoms held and without spin–orbit coupling. The less a crystal screens, the more exact exchange it needs. In our tests against 125 nonmagnetic solids' measured gaps, HSE06 was mostly nearer where PBE0 gave under 5 eV, which averaged 0.5 too wide. PBE0 was nearer above. Beyond 6.5 eV both fell short. The DFT code gives the levels and the moments, and our own scripts find the band edges among them."}, "notes": ["The DFT code calculated the crystal as relaxed in r²SCAN+rVV10, with no atom moved, in r²SCANh, which has 10% exact exchange at every range, with the rest of exchange and correlation from r²SCAN."], "structure": {"cell": {"a": 5.367, "b": 7.411, "c": 15.127}, "sites": [["Ag", "8c", 0.2399, 0.1543, 0.2109], ["I", "8c", 0.2243, 0.5969, 0.9189], ["O", "8c", 0.0133, 0.7099, 0.4137], ["O", "8c", 0.0164, 0.5778, 0.0878], ["O", "8c", 0.1719, 0.0968, 0.8037]], "relaxed_in": "r²SCAN+rVV10", "starting_structure": "a calculated one from the Materials Project"}, "values": {"band_gap_by_r²SCANh_in_eV": 3.56}, "notes_on_the_results": {"notes": ["Band gap (r²SCANh): 3.56 eV, indirect, from a point near k = (0, 0.27, 0) to Γ. At their nearest, the two edges' k-points lie 0.23 Å⁻¹ apart. The least direct gap is 3.60 eV, at Γ. r²SCAN+rVV10's own gap is 2.68 eV, and its least direct gap is 2.70 eV. Here k is in the reciprocal axes of the conventional cell."]}, "run_times": {"this_calculation": ["r²SCANh single point with band energies (40 atoms, 18 k-points, bands at 7 k-points): 71 s on 32 vCPUs (AMD EPYC)."]}}